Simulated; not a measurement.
{"formula": "CaY5", "space_group": "Cm", "property": "electric field gradients and quadrupole couplings", "method": {"name": "r²SCAN", "program": "dft", "known_error": "In our tests on 74 crystals, none a known magnet or with a U, 83 quadrupole couplings lay typically 10% from the measured ones, but small ones can be far off, and in four salts with nearly degenerate d orbitals Fe's Mössbauer splittings were mostly 1.6 to 3 times too large."}, "notes": ["The gradients are for atoms at rest. Vzz is the tensor's principal value of largest size. A coupling is the size of eQVzz/h, for the isotope's tabulated quadrupole moment Q (Stone, IAEA, INDC(NDS)-0833, 2021). A site's number counts its element's sites in the structure's order.", "The gradients are those of the magnetic state, whose order, uneven filling of the orbitals or slight distortion can give a site a gradient or an asymmetry that the structure's symmetry forbids. Where it makes a site's atoms differ, the largest is given. An NQR line leaves out the hyperfine field of that order, which would split it.", "The remaining notes are on the crystal's structure and ground state.", "r²SCAN can give a metal moments that are too large, or that the real one lacks, and can choose the wrong order."], "caution": "Some of these results are doubtful; see the notes after them.", "values": {"sites": {"Ca": {"Vzz_1e21_V_per_m2": 0.6, "asymmetry": 0.49, "Vzz_axis": "along b (towards a neighbouring Ca)", "isotope": "43Ca", "quadrupole_coupling_size_MHz": 0.591, "highest_NQR_line_MHz": 0.124}, "Y1": {"Vzz_1e21_V_per_m2": 1.01, "asymmetry": 0.94}, "Y2": {"Vzz_1e21_V_per_m2": 0.53, "asymmetry": 0.68}, "Y3": {"Vzz_1e21_V_per_m2": 1.54, "asymmetry": 0.5}, "Y4": {"Vzz_1e21_V_per_m2": -1.22, "asymmetry": 0.3}, "Y5": {"Vzz_1e21_V_per_m2": 2.04, "asymmetry": 0.45}}}, "structure": {"cell": {"a": 13.437, "b": 3.665, "c": 8.693, "beta": 104.65}, "sites": [["Ca", "2a", 0, 0, 0], ["Y", "2a", 0.0582, 0, 0.6062], ["Y", "2a", 0.3312, 0, 0.6642], ["Y", "2a", 0.3876, 0, 0.2827], ["Y", "2a", 0.6687, 0, 0.3364], ["Y", "2a", 0.7249, 0, 0.9411]], "relaxed_in": "r²SCAN", "starting_structure": "a calculated one from the Alexandria database"}, "ground_state": {"method": "r²SCAN", "program": "dft", "energy_above_hull_meV_per_atom": 40, "magnetic_order": "antiferromagnetic"}, "notes_on_the_results": {"notes": ["At Y1, Y2, Y3, Y4 and Y5, a coarser mesh of k-points may change the gradient by up to a quarter, or by 0.04 × 10²¹ V/m² where it is small.", "Where the asymmetry is near 1, Vzz's sign and axis say little."]}, "run_times": {"this_property": ["r²SCAN single point with electric field gradients, 2 runs (12 atoms, spin-polarised): 2.2 min (240 k-points) and 3.3 min (480 k-points) on 16 vCPUs (AMD EPYC)."]}}